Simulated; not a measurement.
{"film": "amorphous Al₂SiO₅", "guest": "Be", "method": "Plane-wave PAW DFT in our DFT code, at Γ, in fixed periodic cells with one added atom of the guest. Many starts were proposed by a learned potential, and r²SCAN found every structure here, with a cutoff of 330 eV, coarse grids and a held total spin. Energies are single points at those structures, with a free spin and the program's search for lower electronic states, in r²SCAN, r²SCAN+rVV10 and PBEsol at 570 eV, and in HSE06 and DD-PBE0 at 510 eV. (The cutoffs are smooth, and the program's warnings quote their upper ends, 10% higher.) Another method may prefer another site, spin or path than r²SCAN's. DD-PBE0 is PBE0 with 1/ε∞ of exact exchange, here 0.39. A full shell with a wide gap was tested for a magnetic state only in r²SCAN. There is no spin–orbit coupling, and no thermal or zero-point term. A cell's highest filled and lowest empty Kohn–Sham levels are given where they lie at the guest, shifted for its images, which can put them outside the gap.", "cells": "The film is modelled by 6 periodic cells, with no surface, which were chosen from 8 for a low energy, a wide gap and few dangling bonds. First the learned potential PET-MAD-S 1.6 quenched them from the melt at a median rate of about 70 K/ps, with springs to keep hot anions from pairing. r²SCAN, in an earlier build of our DFT code, then aged each by keeping whichever of over 100 local disturbances lowered it, and r²SCAN+rVV10 relaxed it to zero stress. This record uses 2 of them.", "check_against_measurements": "We found no measured energy of solution or charge level to check these against. Ten ions' bonds in silica, two silicate glasses and As₂Se₃ were a mean of 3.7% from those in X-ray absorption, and mostly too long, which missed our mark of 3%. The measured ions have compensating charges nearby, which these lack, and six are in a glass of another composition.", "known_errors": "Cells scatter by a median 0.14 eV, and in 10 trials another seed's first search moved the stablest energy by a mean of 0.15 eV (each about 6% of a typical one), and at worst by 0.65 eV. In cells four times as large, 9 energies at charge +1 moved by a mean of 0.02 eV (about 1%), 16 at +2 by 0.10 eV (2%), and 10 at higher charges by 0.25 eV (5%), and at worst by 0.53 eV. About a tenth of charged sites have a potential that is centred away from the guest, and can be further off. VASP's r²SCAN, at the same structures, differed from 21 energies of solution by a mean of 0.04 eV (1.5%). A search twice as hard found a site over 0.1 eV lower for 16 of 81 charges, and ended that much higher for 3. Real films have rarer and deeper sites, and other defects, than a few small cells do, and their density may differ.", "film_alone": {"atoms_in_a_cell": {"Al": 28, "O": 70, "Si": 14}, "density_g_per_cm3": 2.85, "r²SCAN_permittivity_at_Γ_as_a_median_of_three_cells": {"static": 6.53, "optical": 2.55}, "gap_at_Γ_eV": {"r²SCAN": 4.64, "r²SCAN+rVV10": 4.55, "PBEsol": 3.92, "HSE06": 5.75, "DD-PBE0": 7.94}}, "definitions": "An energy of solution is that of moving one atom from its own crystal (hcp Be, relaxed in each semilocal method on a dense mesh), or from the vacuum, to the lowest site found in a cell. Any electrons go to or from the middle of that method's gap. A real contact sets another Fermi level, and each eV higher adds the charge × 1 eV, so a negative energy needn't mean that the metal dissolves. A charge is the whole cell's, and needn't be the guest's oxidation state. Its images are corrected by Kumagai and Oba's scheme. Charges from 0 to +2 were tried. A learned potential relaxed over 100 starts in a cell, in its voids and its bonds, and at each charge r²SCAN relaxed the lowest few and some others. In cell 1 r²SCAN also started from low sites found there for Cu. The guest replaces no atom, so a slow reaction with the film could end lower. A charge has values only if r²SCAN leaves no loose electron, hole or spin in the film in at least half of the cells, though the film's own bonds may take up or give a pair of electrons. A level under 0 or over the gap lies in a band. Two of the film's atoms count as bonded up to 0.33 Å over their covalent radii's sum, unless both are Si, Ge, B or P and they share two or more N, O or C neighbours. A bond is listed as broken or made only if their distance also changes by over 0.5 Å, and a metal's contacts with metals, Si or Ge aren't listed.", "stablest_charge_at_mid-gap": {"r²SCAN": "+2", "r²SCAN+rVV10": "+2", "PBEsol": "+2", "HSE06": "+2", "DD-PBE0": "+2"}, "its_mean_energy_of_solution_eV": {"from_its_crystal": {"r²SCAN": -1.39, "r²SCAN+rVV10": -1.52, "PBEsol": -1.4}, "from_the_free_atom": {"r²SCAN": -5.18, "r²SCAN+rVV10": -5.41, "PBEsol": -5.38, "HSE06": -5.62, "DD-PBE0": -6.16}}, "mean_charge_levels_over_the_valence_edge_eV": {"r²SCAN": {"+2/0": 3.17}, "r²SCAN+rVV10": {"+2/0": 3.14}, "PBEsol": {"+2/0": 2.75}, "HSE06": {"+2/0": 4.04}, "DD-PBE0": {"+2/0": 5.43}}, "methods_agree_on": {"the_stablest_charge": true, "the_sign_from_its_crystal": true, "the_sign_from_the_free_atom": true}, "by_charge": {"0": {"mean_from_its_crystal_eV": {"r²SCAN": 0.31, "r²SCAN+rVV10": 0.21, "PBEsol": 0.17}, "mean_from_the_free_atom_eV": {"r²SCAN": -3.49, "r²SCAN+rVV10": -3.68, "PBEsol": -3.81, "HSE06": -3.29, "DD-PBE0": -3.23}, "r²SCAN_lowest_sites": {"cell 1": {"from_its_crystal_eV": 0.08, "film's_bonds_changed": {"broken": {"Al–O": 2, "Si–O": 1}, "made": {"Al–O": 3}}, "neighbours_Å": "O 1.53, O 1.54, O 1.55", "guest's_Bader_charge_e": 1.75, "cell's_moment_μB": 0, "atoms_within_3.6_Å_of_the_guest_xyz": "O 0.07 -1.51 0.25; O -1.19 0.88 0.43; O 0.91 1.04 -0.71; Al -0.53 2.35 -0.43; O -0.23 -0.13 2.59; Si -1.70 0.36 1.97; Al 2.58 0.61 -0.72; Al -1.47 -2.38 0.46; Al 1.56 -2.40 -0.12; O -2.39 -1.09 1.38; O 2.68 -1.15 -0.68; O -0.03 -1.12 -2.98; O 0.41 2.99 1.16; O 3.12 1.57 0.72"}, "cell 2": {"from_its_crystal_eV": 0.53, "film's_bonds_changed": {"broken": {"Al–O": 1, "Si–O": 1}}, "neighbours_Å": "O 1.53, O 1.61, O 1.61", "guest's_Bader_charge_e": 1.77, "cell's_moment_μB": 0, "atoms_within_3.6_Å_of_the_guest_xyz": "O 0.37 0.34 -1.44; O -0.79 -1.21 0.72; O 0.84 0.42 1.31; Si 0.55 -1.24 1.85; O 1.70 -2.05 1.01; Al 1.97 0.94 -2.13; Al -0.33 0.03 -3.13; Al -2.38 -2.05 1.12; Al 1.47 1.33 2.70"}}}, "+2": {"mean_from_its_crystal_eV": {"r²SCAN": -1.39, "r²SCAN+rVV10": -1.52, "PBEsol": -1.4}, "mean_from_the_free_atom_eV": {"r²SCAN": -5.18, "r²SCAN+rVV10": -5.41, "PBEsol": -5.38, "HSE06": -5.62, "DD-PBE0": -6.16}, "r²SCAN_lowest_sites": {"cell 1": {"from_its_crystal_eV": -1.37, "charge_correction_in_that_eV": 0.96, "film's_bonds_changed": {"broken": {"Al–O": 3, "Si–O": 1}, "made": {"Al–O": 2, "Si–O": 1}}, "neighbours_Å": "O 1.47, O 1.50, O 1.57", "guest's_Bader_charge_e": 1.75, "cell's_moment_μB": 0, "atoms_within_3.6_Å_of_the_guest_xyz": "O 0.56 1.28 -0.44; O 0.62 -1.16 -0.71; O -1.12 -0.10 1.09; Al 2.20 0.89 -1.21; Si -2.24 1.13 1.14; Al -0.64 -2.32 -1.35; Si -1.89 -1.70 1.21; Al 0.17 2.84 0.27; O -2.04 -2.06 -0.35; Al 1.70 -2.38 -0.03; O 3.04 -0.38 0.25; O -1.49 2.57 1.01; O -0.97 -2.64 2.05; O -3.39 0.81 0.10; O 1.18 2.85 1.72; O -0.94 -1.75 -2.92"}, "cell 2": {"from_its_crystal_eV": -1.41, "charge_correction_in_that_eV": 1.02, "film's_bonds_changed": {"broken": {"Al–O": 1}}, "neighbours_Å": "O 1.55, O 1.55, O 1.62", "guest's_Bader_charge_e": 1.77, "cell's_moment_μB": 0, "atoms_within_3.6_Å_of_the_guest_xyz": "O 0.07 -0.66 -1.41; O -1.28 0.82 0.33; O 1.35 -0.53 0.73; Al 1.67 -0.13 -2.15; Al 0.97 -2.25 1.28; O 0.80 2.64 0.49; Al -1.97 1.83 -1.01; Si -1.93 1.20 1.86; Si -0.84 -1.83 -2.18; O -0.41 -2.96 0.57; O -1.01 1.66 -2.43; Si 2.97 -0.18 1.08; O 2.41 1.32 -1.56; O -2.18 -2.09 -1.33; O -0.72 1.77 2.72; O -2.35 -0.20 2.45; Al 0.62 2.69 2.27"}}}}, "charges_with_no_value": {"+1": "In r²SCAN an electron lies in the film, away from the guest, in most or all of the cells."}, "run_times": ["the guest's starting places, by geometry alone, 2 runs: 6 to 8 s each on 4 vCPUs (AMD EPYC 9755).", "relaxations with a learned potential, and not DFT, 12 runs (113 atoms): 8 to 23 s each on one shared H100.", "relaxations at each charge, in r²SCAN at the searches' cutoff, in our DFT code, 2 runs (113 atoms): 37 to 63 s each on one H100.", "relaxations at each charge, in r²SCAN at the searches' cutoff, in our DFT code, 3 runs (113 atoms): 10 to 50 s each on 4 vCPUs (AMD EPYC 9755).", "single points in r²SCAN, then r²SCAN+rVV10, then PBEsol, with the search for lower states, in our DFT code, 6 runs (112 to 113 atoms): 40 to 103 s each on 8 vCPUs (AMD EPYC, AMD EPYC 9755).", "single points in HSE06, then DD-PBE0, with the search for lower states, in our DFT code, 2 runs (112 atoms): 13 to 15 s each on one H200.", "relaxations of the film with the guest taken out, in r²SCAN at the searches' cutoff, in our DFT code, 2 runs (112 atoms): 136 to 252 s each on 4 vCPUs (AMD EPYC 9755).", "single points in r²SCAN, with the search for lower states, in our DFT code (112 atoms): 58 s on 8 vCPUs (AMD EPYC 9755).", "single points in HSE06, then DD-PBE0, with the search for lower states, in our DFT code, 4 runs (113 atoms): 13 to 19 s each on one H100.", "the free atom in r²SCAN, in our DFT code (1 atoms): 161 s on 8 vCPUs (AMD EPYC).", "the free atom in r²SCAN+rVV10, in our DFT code (1 atoms): 165 s on 8 vCPUs (AMD EPYC).", "the free atom in PBEsol, in our DFT code (1 atoms): 28 s on 8 vCPUs (AMD EPYC).", "the free atom in HSE06, in our DFT code (1 atoms): 61 s on 8 vCPUs (AMD EPYC).", "the free atom in DD-PBE0, in our DFT code (1 atoms): 66 s on 8 vCPUs (AMD EPYC 9755).", "the guest's own crystal, relaxed in r²SCAN, in our DFT code (2 atoms): 19 s on 8 vCPUs (AMD EPYC).", "the guest's own crystal, relaxed in r²SCAN+rVV10, in our DFT code (2 atoms): 23 s on 8 vCPUs (AMD EPYC).", "the guest's own crystal, relaxed in PBEsol, in our DFT code (2 atoms): 16 s on 8 vCPUs (AMD EPYC)."]}